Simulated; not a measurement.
{"formula": "Nb12IrSn3", "space_group": "Pmmm", "property": "plasma frequency and Fermi velocity", "method": {"name": "r²SCAN", "program": "The DFT code and BoltzTraP2 26.3.1", "known_error": "In our tests on 28 metals, its plasma frequencies missed the measured ones by 13% in the median and were mostly too high, most of all in the magnets Fe and FeSn, at 1.7 and 2.6 times the measured."}, "notes": ["BoltzTraP2 interpolated the bands from 2197 irreducible k-points. The sums over the Fermi surface are at 300 K, without spin–orbit coupling. The plasma frequency is Drude's, unscreened. All electrons are taken to have one mean free path λ, which isn't calculated. Correlations that make electrons heavier are left out."], "values": {"plasma_frequency_eV": 2.28, "rms_fermi_velocity_1e5_m_per_s": 2.09, "resistivity_times_mean_free_path_1e-16_ohm_m2": 21.8, "lowest_plasma_frequency_eV": 2.07, "highest_plasma_frequency_eV": 2.47, "resistivity_times_mean_free_path_along_best_axis_1e-16_ohm_m2": 18.6, "resistivity_times_mean_free_path_along_worst_axis_1e-16_ohm_m2": 25.5}, "structure": {"cell": {"a": 5.243, "b": 5.252, "c": 10.58}, "sites": [["Nb", "2m", 0, 0.2566, 0], ["Nb", "2n", 0, 0.2427, 0.5], ["Nb", "2s", 0.5, 0, 0.1161], ["Nb", "2s", 0.5, 0, 0.3698], ["Nb", "4x", 0.2545, 0.5, 0.2425], ["Ir", "1f", 0.5, 0.5, 0], ["Sn", "1h", 0.5, 0.5, 0.5], ["Sn", "2q", 0, 0, 0.2505]], "relaxed_in": "r²SCAN", "starting_structure": "a calculated one from the Alexandria database"}, "ground_state": {"method": "r²SCAN", "program": "dft", "energy_above_hull_meV_per_atom": 10, "magnetic_order": "none"}, "notes_on_the_results": {"notes": ["The plasma frequency is 2.47 eV along b, 2.26 along a and 2.07 along c, with a root mean square of 2.28. On their own k-mesh, these sums have 0.82 states per eV and atom at the Fermi level.", "The resistivity times λ is 18.6 × 10⁻¹⁶ Ω m² along b, 22.5 along a and 25.5 along c, with a harmonic mean of 21.8."]}, "run_times": {"this_property": ["r²SCAN single point with band energies, 11 runs (16 atoms, 168 k-points): from 11 s (bands at 60 k-points) to 58 s (bands at 320 k-points) on 16 vCPUs, summing to 7.4 min.", "BoltzTraP2, band interpolation and Boltzmann transport, 5 runs (16 atoms, 13 bands): from 5 s (60 irreducible k-points) to 44 s (2,197 irreducible k-points) on 4 vCPUs (AMD EPYC), summing to 70 s.", "Together these used 2.1 vCPU-hours."]}}